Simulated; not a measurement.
{"formula": "Ba2MgB6O12", "space_group": "R-3", "property": "pair of antisites", "of": {"defect": "Ba and Mg on each other's sites", "charge": 0}, "method": {"name": "r²SCAN supercell, relaxed in a fixed cell", "program": "dft", "known_error": "It wasn't checked against measurement; in our tests larger cells changed it by up to 0.52 eV, and may change it by more where the two atoms aren't neighbours or leave their sites."}, "notes": ["Two nearby atoms of unlike elements, from among B, Ba and Mg, were exchanged in a supercell of 126 atoms that repeats every 11.8 Å, and all atoms were relaxed in the fixed cell.", "Only the neutral defect was calculated, though in a crystal with a gap a charged one may cost less.", "The remaining notes are on the crystal's structure and ground state.", "The gap in r²SCAN is typically 20 to 30% too narrow, by our tests."], "values": {"energy_to_exchange_two_nearby_atoms_eV": 3.45}, "structure": {"cell": {"a": 7.079, "c": 16.611}, "sites": [["Ba", "6c", 0, 0, 0.2114], ["Mg", "3a", 0, 0, 0], ["B", "18f", 0.0563, 0.2245, 0.5885], ["O", "18f", 0.005, 0.7674, 0.0794], ["O", "18f", 0.0534, 0.2153, 0.4113]], "relaxed_in": "r²SCAN", "starting_structure": "a measured one from the Crystallography Open Database"}, "ground_state": {"method": "r²SCAN", "program": "dft", "energy_above_hull_meV_per_atom": 0, "magnetic_order": "none"}, "notes_on_the_results": {"notes": ["The cheapest pair is Ba–Mg (3.51 Å), whose exchange takes 3.45 eV.", "The mean distance to the atoms that were nearest to each site goes from 2.84 to 2.73 Å with Mg on Ba's site (9 O, which end at 1.99 to 3.71 Å) and from 2.12 to 2.59 Å with Ba on Mg's site (6 O). Those atoms are each site's nearest before the swap, and needn't be so afterwards. The distances that shorten by 0.4 Å or more, to under 3.6 Å, are 2 Mg–O from 2.75 to 2.01 Å, 1 Mg–O from 2.88 to 2.15 Å, 1 Mg–O from 2.75 to 2.21 Å, 2 Ba–O from 3.59 to 3.16 Å, 1 B–Mg from 3.29 to 2.86 Å, 2 B–Mg from 3.52 to 3.04 Å and 18 more, which may include new bonds. In all, 1 Mg and 2 O move by 0.6 to 0.9 Å.", "The crystal's gap in r²SCAN is 6.10 eV, and the swap leaves no level deep in it, and no free electrons or holes. Its empty levels lie down to about 0.1 eV under the conduction band, and its filled levels lie up to about 0.1 eV above the valence band.", "A learned potential (PET-OMat) gave DFT its first guesses, and found no other low minimum by pushing the atoms around this pair, leaving aside any in which it goes back. Also relaxed: B–Mg (3.03 Å) from its first guess, 0.01 eV higher; B–Mg (3.03 Å) from a pushed guess, 0.28 eV higher; B–Ba (3.52 Å), 4.45 eV higher; B–Ba (3.62 Å), 6.09 eV higher. A further pair was relaxed only with that potential, which can't rule out B–Ba (3.29 Å)."]}, "run_times": {"this_property": ["The learned potential PET-OMat, relaxations of a supercell with an antisite pair (126 atoms, 5 defect positions): 5.5 min on 16 vCPUs (AMD EPYC).", "r²SCAN relaxation in a fixed cell, 6 runs (126 atoms, 8 k-points): from 53 s (6 steps) to 3.4 min (26 steps) on 16 vCPUs (AMD EPYC), summing to 11 min.", "r²SCAN single point, 12 runs (126 atoms): from 57 s (8 k-points, spin-polarised) to 77 s (18 k-points) on 16 vCPUs (AMD EPYC), summing to 13 min.", "r²SCAN single point, 2 runs (21 atoms): 13 s (48 k-points) and 18 s (108 k-points) on 4 vCPUs (AMD EPYC).", "Together these used 7.8 vCPU-hours.", "Its runs, timed or not, include those on the perfect crystal."]}}